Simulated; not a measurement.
{"formula": "Sr4AsSe2", "space_group": "Cmcm", "property": "orbital make-up of the electronic states", "method": {"name": "r²SCAN+rVV10, with Löwdin's projections of the states", "program": "our DFT code", "known_error": "In our tests on 61 crystals, our DFT code and VASP agreed within 0.05 eV on a centre and 1 point on a share nine times in ten, but another choice of orbitals often changes a share by 10 to 60% of itself, and typically moves a centre by 0.1 eV, or by 0.3 for an early metal's d and 0.7 for a metal's p."}, "notes": ["Our DFT code projects the states on free atoms' orbitals, made orthogonal by Löwdin's method, and our own script averages over energy, so counts and shares are approximate.", "A shell's centre is the mean energy of the middle 80% of its filled states, over all its element's atoms, and its marks are the means around their 10% and 90% points. Its count includes its share of the bonds, so a formally empty shell has one too.", "Energies are from the valence-band top, and states are counted down to −17 eV. A shell may have gaps between its marks, so its centre is a mean and needn't be a level. Weight in a distant band can pull a mark far out, and the centre too.", "The shares of the highest filled and the lowest empty state are means over any states that are degenerate with them. Those within 0.3 eV can differ, since a flatter band nearby can outweigh that state.", "The rest of the states lies in shells that aren't named, such as most elements' outer s, or in no orbital, as between the atoms. Most metals' empty p shells aren't projected on, so their neighbours' counts and shares take in part of that weight.", "The empty d shell of Sr is projected on for the shares, and not for the counts.", "The d shell of Sr is wide enough to take in part of the neighbours' states, so its weight in the filled states can be too high.", "These states are calculated without spin–orbit coupling, which would split Se 4p.", "The remaining notes are on the crystal's structure and ground state.", "r²SCAN+rVV10 can choose the wrong magnetic order, or give one to a crystal that really has none."], "structure": {"cell": {"a": 4.392, "b": 14.277, "c": 14.703}, "sites": [["Sr", "4a", 0, 0, 0], ["Sr", "4c", 0, 0.4556, 0.25], ["Sr", "8f", 0, 0.2753, 0.6292], ["As", "4c", 0, 0.1135, 0.25], ["Se", "8f", 0, 0.3651, 0.0583]], "relaxed_in": "r²SCAN+rVV10", "starting_structure": "a calculated one from the Alexandria database"}, "values": {"filled_shells": {"As 4s": {"electrons_per_atom": 1.8, "centre_eV": -10.0, "lower_mark_eV": -10.1, "upper_mark_eV": -9.8}, "As 4p": {"electrons_per_atom": 4.9, "centre_eV": -1.92, "lower_mark_eV": -2.5, "upper_mark_eV": -1.4}, "Se 4p": {"electrons_per_atom": 5.4, "centre_eV": -3.69, "lower_mark_eV": -4.4, "upper_mark_eV": -3.0}}, "shares_within_0.3_eV_of_the_valence_band_top_percent": {"Sr 4d": 63, "As 4p": 5, "Se 4p": 5, "As 4s": 1, "the rest": 26}, "shares_within_0.3_eV_of_the_conduction_band_bottom_percent": {"Sr 4d": 88, "As 4p": 2, "Se 4p": 1, "the rest": 9}, "shares_of_the_highest_filled_state_percent": {"Sr 4d": 58, "As 4p": 10, "Se 4p": 5, "As 4s": 1, "the rest": 27}, "shares_of_the_lowest_empty_state_percent": {"Sr 4d": 86, "As 4s": 1, "the rest": 13}}, "ground_state": {"method": "r²SCAN+rVV10", "program": "our DFT code", "energy_above_hull_meV_per_atom": 83, "magnetic_order": "antiferromagnetic"}, "notes_on_the_results": {"notes": ["The remaining notes are on the crystal's structure and ground state.", "Each spin is spread over several atoms or lies between them. The spin density's absolute value adds up to 0.89 μB per formula unit, and the moments within atomic spheres, without their signs, to 0.17. The state that counts as parallel spins has a net moment of 0.99 μB per formula unit."]}, "run_times": {"this_property": ["Our DFT code, r²SCAN+rVV10 single point with density of states, 2 runs (28 atoms, 63 k-points, 208-point k-mesh for the density of states, spin-polarised): 6.1 to 7.2 min each on 16 vCPUs (Intel Xeon).", "Of these, the runs added for the analysis of the shells (methods run: r²SCAN+rVV10) used 1.9 vCPU-hours.", "A calculation may also rest on runs that weren't added for it."]}}